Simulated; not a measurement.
{"formula": "Sc2Mn4Al3C3", "space_group": "C2/c", "property": "plasma frequency and Fermi velocity", "method": {"name": "r²SCAN", "program": "The DFT code and BoltzTraP2 26.3.1", "known_error": "In our tests on 28 metals, its plasma frequencies missed the measured ones by 13% in the median and were mostly too high, most of all in the magnets Fe and FeSn, at 1.7 and 2.6 times the measured."}, "notes": ["BoltzTraP2 interpolated the bands from 524 irreducible k-points. The sums over the Fermi surface are at 300 K, without spin–orbit coupling. The plasma frequency is Drude's, unscreened. All electrons are taken to have one mean free path λ, which isn't calculated. Correlations that make electrons heavier are left out.", "These are the figures of the magnetic order that is given, and can change much with that order.", "The remaining notes are on the crystal's structure and ground state.", "r²SCAN can give a metal moments that are too large, or that the real one lacks, and can choose the wrong order."], "caution": "The crystal's structure or ground state is in some doubt; see the notes after the results.", "values": {"plasma_frequency_eV": 1.65, "rms_fermi_velocity_1e5_m_per_s": 1.97, "resistivity_times_mean_free_path_1e-16_ohm_m2": 38.5, "lowest_plasma_frequency_eV": 0.84, "highest_plasma_frequency_eV": 2.12, "resistivity_times_mean_free_path_along_best_axis_1e-16_ohm_m2": 25.8, "resistivity_times_mean_free_path_along_worst_axis_1e-16_ohm_m2": 119, "spin_polarisation_of_current_percent": 9}, "structure": {"cell": {"a": 9.027, "b": 5.217, "c": 13.11, "beta": 103.46}, "sites": [["Sc", "8f", 0.0428, 0.0813, 0.8871], ["Mn", "8f", 0.1083, 0.4072, 0.075], ["Mn", "8f", 0.2298, 0.4209, 0.425], ["Al", "4e", 0, 0.4266, 0.25], ["Al", "8f", 0.2443, 0.1591, 0.2504], ["C", "4c", 0.25, 0.25, 0], ["C", "8f", 0.0882, 0.2648, 0.4998]], "relaxed_in": "r²SCAN", "starting_structure": "a calculated one from the Open Quantum Materials Database"}, "ground_state": {"method": "r²SCAN", "program": "dft", "energy_above_hull_meV_per_atom": 11, "magnetic_order": "ferrimagnetic", "kind_of_order_is_decided_in_this_method": false}, "notes_on_the_results": {"notes": ["The plasma frequency is 2.12 eV along a, 1.74 along b and 0.84 normal to the ab plane, with a root mean square of 1.65.", "The resistivity times λ is 25.8 × 10⁻¹⁶ Ω m² along a, 32.6 along b and 119 normal to the ab plane, with a harmonic mean of 38.5.", "The mean plasma frequency is 1.22 eV for the majority spin and 1.12 eV for the minority spin, which add in squares. In these sums the two spins have 0.19 and 0.15 states per eV and atom, with root-mean-square velocities of 1.93 and 2.02 × 10⁵ m/s. With one relaxation time, the current's spin polarisation is 9%, in favour of the majority spin.", "The remaining notes are on the crystal's structure and ground state.", "The magnetic order is undecided, since the runs disagree on how the lowest states rank.", "In its magnetic order, a distortion shifts atoms by up to 0.05 Å, which is averaged out in the structure that is given."]}, "run_times": {"this_property": ["r²SCAN single point with band energies, 6 runs (24 atoms, 297 k-points, spin-polarised): from 1.9 min (bands at 201 k-points) to 3.6 min (bands at 320 k-points) on 16 vCPUs (AMD EPYC), summing to 16 min.", "BoltzTraP2, band interpolation and Boltzmann transport, 3 runs (24 atoms, 16 bands): from 4 s (70 irreducible k-points) to 7 s (524 irreducible k-points) on 4 vCPUs (AMD EPYC), summing to 16 s.", "Together these used 4.3 vCPU-hours."]}}